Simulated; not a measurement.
{"formula": "C5H10N2O7P2", "space_group": "P-1", "property": "electric field gradients and quadrupole couplings", "method": {"name": "r²SCAN+rVV10", "program": "dft", "known_error": "In our tests on 74 crystals, 83 quadrupole couplings of various elements lay typically 10% from the measured ones, and within 25% four times in five, though small ones can be far off."}, "notes": ["The gradients are for atoms at rest. Vzz is the tensor's principal value of largest size. A coupling is the size of eQVzz/h, for the isotope's tabulated quadrupole moment Q (Stone, IAEA, INDC(NDS)-0833, 2021). A site's number counts its element's sites in the structure's order.", "Our tests had no ²H, and no ¹⁴N in a molecule. Where water or a CH₃, NH₃ or NH₄ group turns, a measured coupling is an average, and can be far smaller.", "The remaining notes are on the crystal's structure and ground state.", "In a crystal of molecules, the gap in r²SCAN+rVV10 was typically 35 to 45% narrower than by G₀W₀ in our tests."], "caution": "Some of these results are doubtful; see the notes after them.", "values": {"sites": {"C1": {"Vzz_1e21_V_per_m2": 3.84, "asymmetry": 0.48}, "C2": {"Vzz_1e21_V_per_m2": -2.5, "asymmetry": 0.58}, "C3": {"Vzz_1e21_V_per_m2": 2.9, "asymmetry": 0.29}, "C4": {"Vzz_1e21_V_per_m2": -2.47, "asymmetry": 0.08}, "C5": {"Vzz_1e21_V_per_m2": -2.33, "asymmetry": 0.36}, "H1": {"Vzz_1e21_V_per_m2": 2.63, "asymmetry": 0.09, "isotope": "2H", "quadrupole_coupling_size_MHz": 0.182, "highest_NQR_line_MHz": 0.14}, "H2": {"Vzz_1e21_V_per_m2": 2.62, "asymmetry": 0.07, "isotope": "2H", "quadrupole_coupling_size_MHz": 0.181, "highest_NQR_line_MHz": 0.139}, "H3": {"Vzz_1e21_V_per_m2": 2.27, "asymmetry": 0.14, "isotope": "2H", "quadrupole_coupling_size_MHz": 0.157, "highest_NQR_line_MHz": 0.123}, "H4": {"Vzz_1e21_V_per_m2": 2.88, "asymmetry": 0.1, "isotope": "2H", "quadrupole_coupling_size_MHz": 0.199, "highest_NQR_line_MHz": 0.154}, "H5": {"Vzz_1e21_V_per_m2": 3.11, "asymmetry": 0.17, "isotope": "2H", "quadrupole_coupling_size_MHz": 0.215, "highest_NQR_line_MHz": 0.171}, "H6": {"Vzz_1e21_V_per_m2": 2.72, "asymmetry": 0.1, "isotope": "2H", "quadrupole_coupling_size_MHz": 0.188, "highest_NQR_line_MHz": 0.146}, "H7": {"Vzz_1e21_V_per_m2": 1.98, "asymmetry": 0.13, "isotope": "2H", "quadrupole_coupling_size_MHz": 0.137, "highest_NQR_line_MHz": 0.107}, "H8": {"Vzz_1e21_V_per_m2": 2.98, "asymmetry": 0.08, "isotope": "2H", "quadrupole_coupling_size_MHz": 0.206, "highest_NQR_line_MHz": 0.159}, "H9": {"Vzz_1e21_V_per_m2": 2.34, "asymmetry": 0.16, "isotope": "2H", "quadrupole_coupling_size_MHz": 0.162, "highest_NQR_line_MHz": 0.128}, "H10": {"Vzz_1e21_V_per_m2": 2.65, "asymmetry": 0.11, "isotope": "2H", "quadrupole_coupling_size_MHz": 0.183, "highest_NQR_line_MHz": 0.142}, "P1": {"Vzz_1e21_V_per_m2": -3.51, "asymmetry": 0.63}, "P2": {"Vzz_1e21_V_per_m2": 3.16, "asymmetry": 0.54}, "O1": {"Vzz_1e21_V_per_m2": 10.9, "asymmetry": 0.67, "isotope": "17O", "quadrupole_coupling_size_MHz": 6.76, "highest_NQR_line_MHz": 1.89}, "O2": {"Vzz_1e21_V_per_m2": 7.7, "asymmetry": 0.01, "isotope": "17O", "quadrupole_coupling_size_MHz": 4.77, "highest_NQR_line_MHz": 1.43}, "O3": {"Vzz_1e21_V_per_m2": 11.3, "asymmetry": 0.65, "isotope": "17O", "quadrupole_coupling_size_MHz": 7.02, "highest_NQR_line_MHz": 1.97}, "O4": {"Vzz_1e21_V_per_m2": 8.36, "asymmetry": 0.43, "isotope": "17O", "quadrupole_coupling_size_MHz": 5.17, "highest_NQR_line_MHz": 1.5}, "O5": {"Vzz_1e21_V_per_m2": 17.2, "asymmetry": 0.89, "isotope": "17O", "quadrupole_coupling_size_MHz": 10.7, "highest_NQR_line_MHz": 2.87}, "O6": {"Vzz_1e21_V_per_m2": 11.9, "asymmetry": 0.7, "isotope": "17O", "quadrupole_coupling_size_MHz": 7.36, "highest_NQR_line_MHz": 2.05}, "O7": {"Vzz_1e21_V_per_m2": 7.78, "asymmetry": 0.36, "isotope": "17O", "quadrupole_coupling_size_MHz": 4.81, "highest_NQR_line_MHz": 1.41}, "N1": {"Vzz_1e21_V_per_m2": -4.52, "asymmetry": 0.04, "Vzz_axis": "at 89° to its shortest bond (to C)", "isotope": "14N", "quadrupole_coupling_size_MHz": 2.23, "highest_NQR_line_MHz": 1.7}, "N2": {"Vzz_1e21_V_per_m2": 3.2, "asymmetry": 0.7, "Vzz_axis": "at 88° to the line to its nearest atom, an H", "isotope": "14N", "quadrupole_coupling_size_MHz": 1.58, "highest_NQR_line_MHz": 1.46}}}, "structure": {"cell": {"a": 8.105, "b": 8.303, "c": 8.529, "alpha": 115.55, "beta": 92.33, "gamma": 112.78}, "sites": [["C", "2i", 0.0983, 0.3641, 0.2197], ["C", "2i", 0.2136, 0.1347, 0.0055], ["C", "2i", 0.2273, 0.5893, 0.3254], ["C", "2i", 0.2743, 0.2052, 0.2893], ["C", "2i", 0.3061, 0.0342, 0.0207], ["H", "2i", 0.0137, 0.3251, 0.0947], ["H", "2i", 0.0083, 0.3261, 0.3024], ["H", "2i", 0.117, 0.4132, 0.8999], ["H", "2i", 0.1585, 0.1397, 0.8915], ["H", "2i", 0.2369, 0.5649, 0.5442], ["H", "2i", 0.2793, 0.2654, 0.4306], ["H", "2i", 0.3199, 0.9946, 0.5693], ["H", "2i", 0.3447, 0.9316, 0.9202], ["H", "2i", 0.4071, 0.0223, 0.2504], ["H", "2i", 0.4072, 0.4732, 0.8531], ["P", "2i", 0.0745, 0.7127, 0.357], ["P", "2i", 0.4057, 0.6679, 0.2101], ["O", "2i", 0.0112, 0.6988, 0.1732], ["O", "2i", 0.0838, 0.3887, 0.5828], ["O", "2i", 0.194, 0.9385, 0.4844], ["O", "2i", 0.3159, 0.5612, 0.0109], ["O", "2i", 0.322, 0.6471, 0.499], ["O", "2i", 0.4545, 0.4058, 0.7494], ["O", "2i", 0.5008, 0.1068, 0.7027], ["N", "2i", 0.194, 0.2393, 0.1746], ["N", "2i", 0.3426, 0.0812, 0.1975]], "relaxed_in": "r²SCAN+rVV10", "starting_structure": "a measured one from the Crystallography Open Database"}, "ground_state": {"method": "r²SCAN+rVV10", "program": "dft", "energy_above_hull_meV_per_atom": 211, "magnetic_order": "none"}, "notes_on_the_results": {"notes": ["By Löwdin's projections, N1's p orbital along the axis of Vzz holds 1.44 electrons, and the two across it 1.20 each on average; N2's p orbital along the axis of Vzz holds 1.18 electrons, and the two across it 1.38 each on average. These counts move charge from anions to cations, so they compare only between sites with like neighbours, and to about 0.03 electron. In our tests such counts followed large changes of a gradient, but not always those of about 10%.", "Where the asymmetry is near 1, Vzz's sign and axis say little."]}, "run_times": {"this_property": ["r²SCAN+rVV10 single point with electric field gradients (52 atoms, 100 k-points): 20 s on 16 vCPUs (AMD EPYC).", "r²SCAN+rVV10 single point (52 atoms, 100 k-points): 42 s on 16 vCPUs (Intel Xeon).", "Together these used 17 vCPU-minutes."]}}